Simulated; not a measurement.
{"formula": "CaC2O4", "space_group": "Pmna", "property": "point defect", "of": {"defect": "Cl on O's site", "site": ["O", "4h", 0, 0.4667, 0.182]}, "method": {"name": "HSE06 supercell at one k-point, with the atoms held where r²SCAN left them after a search in PBEsol, and corrected for its size", "program": "VASP 6.6.1, with our DFT code for the band gap and the permittivities, and pydefect 0.10.1 for the correction"}, "notes": ["Only the nearest neighbours are listed, so longer bonds may be left out.", "The remaining notes are on the crystal's structure and ground state.", "The gap in r²SCAN is typically 20 to 30% too narrow, by our tests."], "caution": "Some of these results are doubtful; see the notes after them.", "structure": {"cell": {"a": 7.375, "b": 6.198, "c": 9.56}, "sites": [["Ca", "4h", 0, 0.0911, 0.1797], ["C", "4e", 0.3943, 0, 0], ["C", "4h", 0, 0.4335, 0.9307], ["O", "4h", 0, 0.2311, 0.9459], ["O", "4h", 0, 0.4667, 0.182], ["O", "8i", 0.1815, 0.0502, 0.3872]], "relaxed_in": "r²SCAN", "starting_structure": "a calculated one from the Materials Project"}, "values": {"host_band_gap_eV": 4.93, "stable_charges": [1, 0], "transition_levels": [{"charges": "+1/0", "above_valence_band_eV": 2.67, "below_conduction_band_eV": 2.26}]}, "ground_state": {"method": "r²SCAN", "program": "our DFT code", "energy_above_hull_meV_per_atom": 70, "magnetic_order": "none"}, "notes_on_the_results": {"notes": ["Charges from +1 to −1 were calculated, in a supercell of 56 atoms whose images lie 9.6 Å apart. There, at one mean-value k-point, away from Γ, VASP relaxed 13 defect structures with PBEsol, and then, with r²SCAN, the best at each charge that the defect held. A relaxation stops, often at its first step in the second functional, once it is predicted to gain under 4 meV more in the first or 8 meV in the second, and that gain is counted. One that runs out of steps may have up to 50 meV left. The size correction (after Kumagai and Oba) uses a static permittivity of 4.1 to 4.5 by axis. Of three sites it is on the one that is lowest at a charge of +1, by 0.64 and 0.66 eV in PBEsol. Its other charges were started only there, and on another site its levels may differ. Of the six sites that O has, only three were calculated.", "VASP then ran HSE06 on three of the defect's structures and on the perfect cell, with the atoms held. Those are the states that were stable in r²SCAN or might become so, and the hybrid hasn't tested any other charge. The valence-band top is the perfect cell's highest level, moved by r²SCAN's step from its k-point to the true top, and the gap of 4.9 eV is HSE06's by our DFT code.", "As the Fermi level rises through the gap, the defect's charge goes from +1 to 0. (+1/0) lies 2.67 eV above the valence-band top and 2.26 eV below the conduction-band bottom. No negative state was found to be stable in the gap (though the crossing (0/−1) lies only 0.19 eV inside the conduction band).", "Counting from the valence-band top, the study from r²SCAN's energies, in the same gap, has (+1/0) at 2.57 eV; (0/−1) at 4.77 eV.", "At a charge of +1, it has 1 C at 1.74 Å, where O had 1 C at 1.24 Å, and lies 0.7 Å off the site. At a charge of 0, with one unpaired electron and 71% of the atoms' spin on one C and one O, it has 1 C at 1.79 Å, where O had 1 C at 1.24 Å, and lies 0.6 Å off the site.", "At a charge of −1, HSE06 leaves a force of 1.4 eV/Å, net of any in the perfect cell, on an atom of a localised state that misses being stable by 0.19 eV, so that state might gain up to some tenths of an eV by relaxing.", "HSE06 often makes so wide a gap too narrow, by a few tenths of an eV or, in the widest, by over 2 eV, so levels may lie further from one edge or both than is given, and one just inside the true gap may be missed.", "The remaining notes are on the crystal's structure and ground state.", "The crystal's relaxation began in space group P2/m with 28 atoms in the primitive cell, and ended within 0.03 Å of the higher symmetry of space group Pmna.", "Learned potentials relaxed some other structures of this formula and put them higher, and DFT didn't calculate them, so one may still be lower."], "on_the_method": {"known_error": "Twenty donors' levels were 0.13 eV from measured ones on average, but the eight deeper than 0.1 eV were 0.3 off and the worst 1.2."}}, "run_times": {"this_property": ["Our DFT code, r²SCAN single point (28 atoms, 24 k-points): 14 s on 4 vCPUs (AMD EPYC).", "Our DFT code, r²SCAN single point (28 atoms, 90 k-points): 12 s on 16 vCPUs (AMD EPYC).", "Our DFT code, HSE06 single point with band energies (28 atoms, 12 k-points, bands at 1 k-point): 77 s on 16 vCPUs (AMD EPYC).", "Our DFT code, r²SCAN single point with band energies (28 atoms, 54 k-points, bands at 4 k-points): 9 s on 16 vCPUs (AMD EPYC).", "Our DFT code, r²SCAN DFPT Γ-point phonons, permittivity and Born charges with their ground state (28 atoms, 24 k-points): 17 min on 16 vCPUs (AMD EPYC).", "pydefect, finite-size charge corrections, 13 runs: 2 to 3 s each on 4 vCPUs (AMD EPYC), summing to 31 s.", "Its runs, timed or not, include those on the perfect crystal, and the semilocal search for the defect's structures."]}}